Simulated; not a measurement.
{"formula": "Cs4HTeBr", "space_group": "I4mm", "property": "electric field gradients and quadrupole couplings", "method": {"name": "r²SCAN+rVV10", "program": "dft", "known_error": "In our tests on 74 crystals, 83 quadrupole couplings of various elements lay typically 10% from the measured ones, and within 25% four times in five, though small ones can be far off."}, "notes": ["The gradients are for atoms at rest. Vzz is the tensor's principal value of largest size. A coupling is the size of eQVzz/h, for the isotope's tabulated quadrupole moment Q (Stone, IAEA, INDC(NDS)-0833, 2021). A site's number counts its element's sites in the structure's order.", "Spin–orbit coupling is left out, which can move the gradients at and beside Te. In our tests it moved some heavy elements' by next to nothing, and Bi's in Bi₂Se₃ by over half.", "Our tests had no ²H.", "The remaining notes are on the crystal's structure and ground state.", "The gap in r²SCAN+rVV10 is typically 20 to 30% too narrow, by our tests.", "With spin–orbit coupling a gap in r²SCAN+rVV10 is usually too narrow, so it needn't be nearer the real one than the gap without."], "structure": {"cell": {"a": 5.596, "c": 19.62}, "sites": [["Cs", "2a", 0, 0, 0], ["Cs", "2a", 0, 0, 0.3522], ["Cs", "4b", 0, 0.5, 0.1719], ["H", "2a", 0, 0, 0.2035], ["Te", "2a", 0, 0, 0.5404], ["Br", "2a", 0, 0, 0.8108]], "relaxed_in": "r²SCAN+rVV10", "starting_structure": "a calculated one from the Alexandria database"}, "values": {"sites": {"Cs1": {"Vzz_1e21_V_per_m2": 8.82, "asymmetry": 0.0, "isotope": "133Cs", "quadrupole_coupling_size_MHz": 0.732, "highest_NQR_line_MHz": 0.157}, "Cs2": {"Vzz_1e21_V_per_m2": -15.3, "asymmetry": 0.0, "isotope": "133Cs", "quadrupole_coupling_size_MHz": 1.27, "highest_NQR_line_MHz": 0.271}, "Cs3": {"Vzz_1e21_V_per_m2": -6.0, "asymmetry": 0.17, "isotope": "133Cs", "quadrupole_coupling_size_MHz": 0.498, "highest_NQR_line_MHz": 0.106}, "H": {"Vzz_1e21_V_per_m2": -0.049, "asymmetry": 0.0, "isotope": "2H", "quadrupole_coupling_size_MHz": 0.0034, "highest_NQR_line_MHz": 0.0025}, "Te": {"Vzz_1e21_V_per_m2": -2.11, "asymmetry": 0.0}, "Br": {"Vzz_1e21_V_per_m2": -1.49, "asymmetry": 0.0, "Vzz_axis": "along c (towards a neighbouring Cs)", "isotope": "79Br", "quadrupole_coupling_size_MHz": 11.1, "highest_NQR_line_MHz": 5.54}}}, "ground_state": {"method": "r²SCAN+rVV10", "program": "dft", "energy_above_hull_meV_per_atom": 59, "magnetic_order": "none"}, "notes_on_the_results": {"notes": ["By Löwdin's projections, Br's p orbital along the axis of Vzz holds 1.82 electrons, and the two across it 1.83 each on average. These counts move charge from anions to cations, so they compare only between sites with like neighbours, and to about 0.03 electron. In our tests an imbalance of under 0.2 electron followed the gradient poorly."]}, "run_times": {"this_property": ["r²SCAN+rVV10 single point with electric field gradients (7 atoms, 147 k-points): 32 s on 4 vCPUs (Intel Xeon).", "r²SCAN+rVV10 single point (7 atoms, 147 k-points): 36 s on 4 vCPUs (Intel Xeon).", "Together these used 4.5 vCPU-minutes."]}}